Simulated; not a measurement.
{"formula": "Ta5Mo4Au", "space_group": "P4/mmm", "property": "relaxed structure and formation energy", "method": {"name": "r²SCAN", "program": "our DFT code", "known_error": "On alloys and other crystals with few anions or none in our tests, it missed measured formation enthalpies by 0.05 eV per atom and volumes by 1.5% on average. Its competing phases and elements may have used any of our builds. Put on one zero, their energies agreed within 0.13 meV per atom in nine of ten, but about one magnetic run in fifty ended in another state."}, "notes": ["A learned potential took the relaxation's first steps, and DFT finished it. No distortion of lower symmetry was looked for, except any that an order of spins or orbitals brings, so the crystal may be unstable against one.", "The values with spin–orbit coupling rest on a further run, with no atom moved. All the others leave it out. In our tests on six compounds, our DFT code and VASP differed by 0.01 eV per atom on average in the coupling's effect on the formation energy.", "The hull is built from a list of measured and predicted phases of these elements, in the same method. Most of those were relaxed by a learned potential and then loosely by DFT, which in a few left the potential's cell as it was.", "In our tests the cohesive energies of 22 transition metals missed by 0.4 eV per atom on average, and a compound carries its elements' errors in proportion.", "The states at the Fermi level are averaged over about 0.1 eV.", "A label such as Ta1 counts that element's sites, in the structure's order.", "The formation energy is relative to bcc Ta, bcc Mo and fcc Au.", "Our list of phases has no other structure of this formula, so none was compared."], "structure": {"cell": {"a": 3.252, "c": 15.999}, "sites": [["Ta", "1a", 0, 0, 0], ["Ta", "2g", 0, 0, 0.1992], ["Ta", "2g", 0, 0, 0.3921], ["Mo", "2h", 0.5, 0.5, 0.0997], ["Mo", "2h", 0.5, 0.5, 0.301], ["Au", "1d", 0.5, 0.5, 0.5]], "relaxed_in": "r²SCAN", "before_relaxation": {"source": "a calculated one from the Alexandria database", "space_group": "P4/mmm", "cell": {"a": 3.262, "c": 16.134}, "sites": [["Ta", "1a", 0, 0, 0], ["Ta", "2g", 0, 0, 0.1986], ["Ta", "2g", 0, 0, 0.3912], ["Mo", "2h", 0.5, 0.5, 0.0993], ["Mo", "2h", 0.5, 0.5, 0.2998], ["Au", "1d", 0.5, 0.5, 0.5]]}}, "values": {"formation_energy_eV_per_atom": -0.15, "energy_above_hull_meV_per_atom": 42, "cohesive_energy_eV_per_atom": 6.72, "band_gap_eV": 0.0, "states_at_fermi_level_per_eV_per_atom": 0.83, "unenhanced_sommerfeld_coefficient_mJ_per_K2_per_mol_of_atoms": 1.95, "density_g_per_cm3": 14.58, "volume_Å3_per_atom": 16.92, "magnetic_order": "none", "formation_energy_with_spin_orbit_eV_per_atom": -0.164, "band_gap_with_spin_orbit_eV": 0.0, "states_at_fermi_level_with_spin_orbit_per_eV_per_atom": 0.84, "dimensions_of_bonding": 3, "is_polar": false, "nearest_neighbours_Å": {"Ta–Mo": 2.72, "Ta–Au": 2.88}, "neighbours": {"Ta1": "8 Mo at 2.80 Å and 6 Ta (2 at 3.19 and 4 at 3.25 Å)", "Ta2": "8 Mo (4 at 2.80 and 4 at 2.82 Å) and 6 Ta (1 at 3.09, 1 at 3.19 and 4 at 3.25 Å)", "Ta3": "4 Mo at 2.72 Å, 4 Au at 2.88 Å and 6 Ta (1 at 3.09, 4 at 3.25 and 1 at 3.45 Å)", "Mo1": "8 Ta at 2.80 Å and 6 Mo (1 at 3.19, 1 at 3.22 and 4 at 3.25 Å)", "Mo2": "8 Ta (4 at 2.72 and 4 at 2.82 Å), 1 Au at 3.18 Å and 5 Mo (1 at 3.22 and 4 at 3.25 Å)", "Au": "8 Ta at 2.88 Å, 2 Mo at 3.18 Å and 4 Au at 3.25 Å"}, "lowest_mixture_of_other_formulas": [{"formula": "TaMo", "space_group": "Pm-3m", "share_of_atoms": 0.5, "formation_energy_eV_per_atom": -0.199, "structure_is_from": "OQMD"}, {"formula": "Ta3Au2", "space_group": "I4/mmm", "share_of_atoms": 0.25, "formation_energy_eV_per_atom": -0.172, "structure_is_by_analogy": true}, {"formula": "Ta2Mo3", "space_group": "I4/mmm", "share_of_atoms": 0.25, "formation_energy_eV_per_atom": -0.199, "structure_is_from": "Alexandria"}], "energy_above_that_mixture_meV_per_atom": 42}, "notes_on_the_results": {"notes": ["No lower state came from starting with parallel or opposed spins."]}, "run_times": {"relaxation_and_ground_state": ["The learned potential PET-MAD, first guess at the structure, which DFT may not use (10 atoms): 12 s on 4 vCPUs (AMD EPYC).", "Our DFT code, r²SCAN single point, 15 runs (10 atoms): from 12 s (50 k-points, spin-polarised) to 28 s (256 k-points, spin-polarised, light settings) on 4 vCPUs (AMD EPYC), summing to 5.3 min.", "Our DFT code, r²SCAN single point, 4 runs (20 atoms, 128 k-points, spin-polarised, light settings): 12 to 19 s each on 16 vCPUs (AMD EPYC), summing to 56 s.", "Our DFT code, r²SCAN relaxation (10 atoms, 256 k-points, 5 steps): 9 s on 16 vCPUs (AMD EPYC).", "Our DFT code, r²SCAN single point with band energies (10 atoms, 288 k-points, bands at 141 k-points): 12 s on 16 vCPUs (AMD EPYC).", "Our DFT code, r²SCAN single point with density of states (10 atoms, 100 k-points, 800-point k-mesh for the density of states): 18 s on 4 vCPUs (AMD EPYC).", "Our DFT code, r²SCAN+SOC single point with density of states (10 atoms, 100 k-points, 800-point k-mesh for the density of states): 17 s on 16 vCPUs (AMD EPYC).", "Together these used 48 vCPU-minutes."]}}